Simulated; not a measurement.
{"formula": "Ce6Mg23Sb", "space_group": "Fm-3m", "property": "plasma frequency and Fermi velocity", "method": {"name": "r²SCAN", "program": "The DFT code and BoltzTraP2 26.3.1", "known_error": "In our tests on 28 metals, its plasma frequencies missed the measured ones by 13% in the median and were mostly too high, most of all in the magnets Fe and FeSn, at 1.7 and 2.6 times the measured."}, "notes": ["BoltzTraP2 interpolated the bands from 1330 irreducible k-points. The sums over the Fermi surface are at 300 K, without spin–orbit coupling. The plasma frequency is Drude's, unscreened. All electrons are taken to have one mean free path λ, which isn't calculated. Correlations that make electrons heavier are left out.", "These are the figures of the magnetic order that is given, and can change much with that order.", "Where Ce's 4f states lie at the Fermi level, their correlation can make the real velocity and plasma frequency far lower.", "The remaining notes are on the crystal's structure and ground state.", "r²SCAN leaves the 4f electron of trivalent Ce at the Fermi level, which can make an insulator a metal. A partly filled 4f shell has several states in r²SCAN, and a calculation can end in one that is up to 0.1 eV per atom above the lowest.", "r²SCAN can give a metal moments that are too large, or that the real one lacks, and can choose the wrong order."], "caution": "The crystal's structure or ground state is in some doubt; see the notes after the results.", "values": {"plasma_frequency_eV": 1.87, "rms_fermi_velocity_1e5_m_per_s": 2.16, "resistivity_times_mean_free_path_1e-16_ohm_m2": 33.7, "spin_polarisation_of_current_percent": -1}, "structure": {"cell": {"a": 14.627}, "sites": [["Ce", "24e", 0.284, 0, 0], ["Mg", "4a", 0, 0, 0], ["Mg", "24d", 0, 0.25, 0.25], ["Mg", "32f", 0.1232, 0.1232, 0.1232], ["Mg", "32f", 0.3291, 0.3291, 0.3291], ["Sb", "4b", 0.5, 0.5, 0.5]], "relaxed_in": "r²SCAN", "starting_structure": "a measured one from the Crystallography Open Database"}, "ground_state": {"method": "r²SCAN", "program": "dft", "energy_above_hull_meV_per_atom": 0, "magnetic_order": "ferrimagnetic", "kind_of_order_is_decided_in_this_method": false}, "notes_on_the_results": {"notes": ["The mean plasma frequency is 1.32 eV for the majority spin and 1.33 eV for the minority spin, which add in squares. In these sums the two spins have 0.38 and 0.37 states per eV and atom, with root-mean-square velocities of 2.13 and 2.18 × 10⁵ m/s. With one relaxation time, the current's spin polarisation is 1%, in favour of the minority spin.", "The remaining notes are on the crystal's structure and ground state.", "The magnetic order is undecided, since the lowest states are too close to rank with confidence.", "A further run with spin–orbit coupling ended with markedly other moments than the ground state's, which may or may not be the coupling's doing."]}, "run_times": {"this_property": ["r²SCAN single point with band energies, 14 runs (30 atoms, 5×5×5 k-mesh, spin-polarised): from 2.3 min (bands at 18 k-points) to 9.4 min (bands at 443 k-points) on 16 vCPUs (AMD EPYC), summing to 89 min.", "BoltzTraP2, band interpolation and Boltzmann transport, 6 runs (30 atoms): from 6 s (30 bands, 18 irreducible k-points) to 27 s (32 bands, 1,330 irreducible k-points) on 4 vCPUs, summing to 61 s.", "Together these used 24 vCPU-hours."]}}